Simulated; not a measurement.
{"formula": "AgCoO2", "space_group": "P6_3/mmc", "property": "point defect", "of": {"defect": "interstitial Co"}, "method": {"name": "r²SCAN supercell at one k-point, searched from several starting structures in PBEsol, corrected for its size, and set against HSE06's band edges", "program": "VASP 6.6.1, with our DFT code for the band edges and the permittivity, and pydefect 0.10.1 for the correction"}, "notes": ["Charges from +3 to −1 were calculated, in a supercell of 144 atoms whose images lie 8.6 Å apart. There, at one mean-value k-point, away from Γ, VASP relaxed 30 defect structures with PBEsol, and then, with r²SCAN, the best at each charge that the defect held. A relaxation stops, often at its first step in the second functional, once it is predicted to gain under 4 meV more in the first or 8 meV in the second, and that gain is counted. One that runs out of steps may have up to 50 meV left. The size correction (after Kumagai and Oba) uses a static permittivity of 11.2 to 13.1 by axis.", "Where Co has a partly filled d or f shell, its levels are less sure, since r²SCAN misplaces such a shell.", "O₂ is taken as no richer than at 1000 K and 1 bar, and all else is at 0 K.", "The remaining notes are on the crystal's structure and ground state.", "r²SCAN puts Cu's and Ag's filled d levels too high, so such a compound's gap is typically 0.8 to 1.5 eV too narrow, and can close."], "caution": "Some of these results are doubtful; see the notes after them.", "values": {"host_band_gap_eV": 2.76, "stable_charges": [1, 0], "transition_levels": [{"charges": "+1/0", "above_valence_band_eV": 1.3, "below_conduction_band_eV": 1.46}], "formation_energy_with_fermi_level_at_valence_band_top_eV": {"+1": 2.9, "0": 4.21, "-1": 7.06}, "formation_energy_with_fermi_level_in_mid_gap_eV": 4.21, "growth_for_these_energies": {"favours_the_defect": "most", "chemical_potentials_from_elements_at_0_K_eV": {"Co": -1.57}, "in_equilibrium_with": ["elemental Ag", "solid Co₃O₄ from the Materials Project"]}, "opposite_growth": {"chemical_potentials_from_elements_at_0_K_eV": {"Co": -1.79}, "in_equilibrium_with": ["elemental Ag", "O₂ gas at 1000 K and 1 bar"], "adds_to_formation_energy_eV": 0.22}, "unpaired_electrons": {"+1": 4, "0": 5}, "capture_of_a_carrier": {"charge_before": 1, "captures": "electron", "zero_phonon_line_eV": 1.46, "relaxation_energy_eV": 0.05, "mean_phonon_energy_meV": null, "huang_rhys_factor": null, "classical_barrier_to_nonradiative_capture_eV": null, "emission_peak_if_radiative_eV": 1.41, "emission_width_at_300_K_eV": 0.11}}, "structure": {"cell": {"a": 2.859, "c": 24.565}, "sites": [["Ag", "2a", 0, 0, 0], ["Ag", "2c", "1/3", "2/3", 0.25], ["Co", "4f", "1/3", "2/3", 0.625], ["O", "4e", 0, 0, 0.0861], ["O", "4f", "1/3", "2/3", 0.1639]], "relaxed_in": "r²SCAN", "starting_structure": "a calculated one from the Materials Project"}, "ground_state": {"method": "r²SCAN", "program": "our DFT code", "energy_above_hull_meV_per_atom": 0, "magnetic_order": "none"}, "notes_on_the_results": {"notes": ["Aligned by the mean electrostatic potential, HSE06's valence-band top lies 1.18 eV below r²SCAN's, and its conduction-band bottom 0.53 eV above r²SCAN's, whose gap is 1.04 eV with the supercell's settings. Unless it is said below, a deep level stays put while those edges move, so its depth changes by that edge's shift.", "No negative state was found to be stable in the gap (though the crossing (0/−1) lies only 0.09 eV inside the conduction band).", "At a charge of +1, with four unpaired electrons and 80% of the atoms' spin on two Co, it has 3 O at 1.85 Å, and one Co atom has moved 1.2 Å away from it. At a charge of 0, with five unpaired electrons and 86% of the atoms' spin on two Co, it has 3 O at 1.85 Å, and one Co atom has moved 1.2 Å away from it.", "From its element at 0 K, whatever else that would form, it costs 1.57 eV less.", "At a charge of +1 the defect can capture an electron from the conduction-band bottom, which frees 1.46 eV. The atoms then move, by 0.8 amu^½ Å in mass-weighted distance, and give 0.05 eV to phonons, so the emission peaks at 1.41 eV. They relax too little within the cell for the phonons' energy to be told from noise, but by a classical estimate the band is 0.11 eV wide at half its height at 300 K. As it came, that energy is 45 meV, for a Huang–Rhys factor of 1.0, which is only for information. The two states' parabolas cross 10.8 eV up, which is the classical barrier to capture without light. Any error in HSE06's gap passes into these energies. This isn't the light of a transition within Co's own d or f shells, which wasn't calculated. With so little relaxation the barrier can't be told from noise either. In our tests in GaN, this method's emission peaks were 0.15 to 0.9 eV too low.", "At a charge of −1, where it isn't stable, the last carriers may be the band's own, which only so small a cell holds near the defect. Only its likeliest places were calculated, so a lower one may have been missed. Only the nearest neighbours are listed, so longer bonds may be left out. The host's Co may turn high-spin beside a defect, which wasn't sought, so lower states may have been missed. HSE06 may make the gap of a non-magnetic compound of Co far too wide, as it does pyrite's by over 1 eV, so levels may lie nearer one edge or both than is given. The edges' error also passes into the formation energies of charged states, and of those with a shallow or localised carrier."], "on_the_method": {"known_error": "This sort of defect wasn't checked systematically, but donors' levels deeper than 0.1 eV were 0.4 eV from measured ones on average, and anion vacancies' 0.6 eV; formation energies were 0.5 eV off for Schottky and Frenkel pairs, nearly all in halides, and a like calculation of neutral oxygen vacancies was 0.8 eV off."}}, "run_times": {"this_property": ["Our DFT code, r²SCAN single point (16 atoms, 64 k-points): 5 s on 4 vCPUs (AMD EPYC).", "Our DFT code, HSE06 single point with band energies (16 atoms, 200 k-points, bands at 4 k-points): 2.2 min on 16 vCPUs (Intel Xeon).", "Our DFT code, r²SCAN single point with band energies (16 atoms, 200 k-points, bands at 4 k-points): 9 s on 4 vCPUs (AMD EPYC).", "Our DFT code, r²SCAN DFPT Γ-point phonons, permittivity and Born charges with their ground state (16 atoms, 242 k-points, further k-points of its own for the field's response): 3.3 min on 16 vCPUs (Intel Xeon).", "pydefect, finite-size charge corrections, 32 runs: 2 to 4 s each on 4 vCPUs, summing to 80 s.", "Its runs, timed or not, include those on the perfect crystal, and any on an element, but not those behind its hull of competing phases."]}}